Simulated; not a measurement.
{"formula": "C30H26F8S2", "space_group": "P-1", "property": "spin–orbit splittings at the band edges", "method": {"name": "r²SCAN with spin–orbit coupling", "program": "dft", "known_error": "In our tests on 11 semiconductors with no atom heavier than tellurium, r²SCAN's split-off energies were typically 5% under the measured ones (in Carrier and Wei, arXiv:cond-mat/0403409), while its gaps are usually too narrow, and its spin splittings have had only one test against measurement (Sakano et al., arXiv:1205.3005)."}, "notes": ["The bands, and so the gap, were made self-consistent with spin–orbit coupling, with no atom moved.", "The crystal has an inversion, which with time reversal keeps every level twofold, so no band's spins are split.", "Coordinates of k are in the reciprocal axes of the conventional cell.", "The remaining notes are on the crystal's structure and ground state.", "In a crystal of molecules, the gap in r²SCAN+rVV10 was typically 35 to 45% narrower than by G₀W₀ in our tests."], "values": {"r²SCAN_gap_without_the_coupling_eV": 2.26, "r²SCAN_gap_with_the_coupling_eV": 2.26, "valence_top_at": "near k = (0.5, 0, −0.42)", "conduction_bottom_at": "Γ", "valence_spin_splitting_meV": 0, "valence_spin_splitting_coefficient_α_eV_Å": 0, "conduction_spin_splitting_meV": 0, "conduction_spin_splitting_coefficient_α_eV_Å": 0}, "structure": {"cell": {"a": 4.474, "b": 10.56, "c": 13.335, "alpha": 98.66, "beta": 93.62, "gamma": 100.28}, "sites": [["C", "2i", 0.0128, 0.1274, 0.4977], ["C", "2i", 0.2009, 0.9586, 0.5728], ["C", "2i", 0.2156, 0.0925, 0.5708], ["C", "2i", 0.2315, 0.905, 0.7492], ["C", "2i", 0.2396, 0.8458, 0.9256], ["C", "2i", 0.2054, 0.6451, 0.2471], ["C", "2i", 0.2847, 0.535, 0.2788], ["C", "2i", 0.3356, 0.3238, 0.6005], ["C", "2i", 0.3792, 0.9026, 0.6484], ["C", "2i", 0.3556, 0.7695, 0.2904], ["C", "2i", 0.402, 0.7928, 0.0097], ["C", "2i", 0.4078, 0.8527, 0.8301], ["C", "2i", 0.407, 0.2091, 0.6315], ["C", "2i", 0.405, 0.6477, 0.9843], ["C", "2i", 0.482, 0.4482, 0.6449], ["H", "2i", -0.0002, 0.8469, 0.734], ["H", "2i", 0.0124, 0.7848, 0.9048], ["H", "2i", 0.2022, 0.9437, 0.9554], ["H", "2i", 0.2072, 1.005, 0.7785], ["H", "2i", 0.1727, 0.5909, 0.9689], ["H", "2i", 0.2879, 0.811, 0.0791], ["H", "2i", 0.3885, 0.8014, 0.6172], ["H", "2i", 0.3669, 0.0844, 0.1498], ["H", "2i", 0.3634, 0.1525, 0.973], ["H", "2i", 0.4478, 0.7559, 0.7982], ["H", "2i", 0.3851, 0.0466, 0.3392], ["H", "2i", 0.474, 0.3752, 0.0828], ["H", "2i", 0.4823, 0.3865, 0.9528], ["S", "2i", 0.0551, 0.2957, 0.5009], ["F", "2i", -0.0255, 0.6304, 0.1754], ["F", "2i", 0.1337, 0.4167, 0.2369], ["F", "2i", 0.2488, 0.8659, 0.2542], ["F", "2i", 0.3972, 0.5521, 0.6134]], "relaxed_in": "r²SCAN+rVV10", "starting_structure": "a measured one from the Crystallography Open Database"}, "ground_state": {"method": "r²SCAN+rVV10", "program": "dft", "energy_above_hull_meV_per_atom": 197, "magnetic_order": "none"}, "notes_on_the_results": {"notes": ["Without the coupling, neither edge is a threefold level that lies clear of the other bands, so no split-off energy is given.", "The remaining notes are on the crystal's structure and ground state.", "Its volume ends 5% smaller than in the measured structure from which it began. The calculation leaves out thermal and zero-point expansion."]}, "run_times": {"this_property": ["r²SCAN single point, 2 runs (66 atoms): 18 s (20 k-points) and 30 s (72 k-points) on 16 vCPUs (Intel Xeon).", "r²SCAN single point with band energies, 3 runs (66 atoms, 20 k-points): from 18 s (bands at 29 k-points) to 76 s (bands at 100 k-points) on 16 vCPUs (Intel Xeon), summing to 2.1 min.", "r²SCAN+SOC single point with band energies (66 atoms, 20 k-points, with a search for the band edges over many further k-points): 43 s on 16 vCPUs (Intel Xeon).", "Together these used 58 vCPU-minutes."]}}